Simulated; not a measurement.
{"formula": "Ba2BiUS6", "space_group": "C2/m", "property": "refractive index and optical absorption", "method": {"name": "r²SCAN+rVV10 by independent particles, moved to HSE06's gap, without excitons, local fields, phonons or spin–orbit coupling", "program": "dft", "known_error": "We have no test on magnets, and in our tests on 54 other crystals with direct gaps over 1.2 eV, it missed the refractive index measured below the gap by 3% on average."}, "notes": ["In a magnet one shift for all transitions is crude, and those within an ion's own shell, which colour many such crystals, are missing. With Bi and uranium, spin–orbit coupling could lower the edge by anything from almost nothing to about 1.2 eV, and no value from this spectrum is corrected for that. If p, d or f levels of Bi and uranium form a band edge, spin–orbit coupling mixes them, which can brighten a weak or forbidden transition, though not one that parity forbids, and can shrink the spread between polarisations. r²SCAN+rVV10 misplaces the f levels of uranium, so the transitions from or to them are unreliable.", "Spin–orbit coupling, which is left out, splits a partly filled f shell, and may change the gap and this spectrum markedly.", "The onsets share the error of HSE06's gap. We have no test on such magnets, and in our tests on four magnetic dioxides of actinides HSE06 missed the measured gap by 0.3 eV on average.", "The remaining notes are on the crystal's structure and ground state.", "A partly filled 5f shell has several states in r²SCAN, and a calculation can end in one that is up to 0.1 eV per atom above the lowest, with another gap and another ranking of the magnetic orders.", "The ground state's moments on uranium are the spins alone, without the orbital moments that spin–orbit coupling brings. The real moments on uranium, and their order, may be quite different, or they may vanish.", "r²SCAN puts the filled 5f levels of uranium too high and the empty ones too low, so the real gap may be much wider than r²SCAN's.", "The ground state's two gaps alone don't show whether spin–orbit coupling has inverted the bands.", "With spin–orbit coupling a gap in r²SCAN+rVV10 is usually too narrow, unless the bands are inverted, so it needn't be nearer the real one than the gap without.", "r²SCAN+rVV10 can choose the wrong magnetic order, or give one to a crystal that really has none."], "values": {"refractive_index_at_long_wavelengths": 2.65, "electronic_permittivity": 7.01, "refractive_index_at_589_nm": 2.94, "refractive_index_at_589_nm_by_polarisation": {"along b": 2.93, "nearly perpendicular to the bc plane": 2.93, "at 5° from c": 2.96}, "birefringence_at_long_wavelengths": 0.045, "birefringence_at_589_nm": 0.034, "abbe_number": null, "onset_of_direct_absorption_at_1_per_μm_eV": 2.55, "onset_above_band_gap_eV": 0.39, "onset_of_direct_absorption_at_10_per_μm_eV": 2.78, "direct_absorption_at_589_nm_per_μm": 0, "efficiency_of_an_ideal_solar_cell_0.5_μm_thick_by_direct_absorption_percent": 9.8}, "structure": {"cell": {"a": 12.638, "b": 7.25, "c": 7.485, "beta": 125.57}, "sites": [["Ba", "4i", 0.2495, 0, 0.7356], ["Bi", "2a", 0, 0, 0], ["U", "2d", 0, 0.5, 0.5], ["S", "4i", 0.2588, 0, 0.1608], ["S", "8j", 0.0561, 0.2543, 0.315]], "relaxed_in": "r²SCAN+rVV10", "starting_structure": "a calculated one from the Alexandria database"}, "ground_state": {"method": "r²SCAN+rVV10", "program": "dft", "energy_above_hull_meV_per_atom": 0, "magnetic_order": "antiferromagnetic"}, "notes_on_the_results": {"notes": ["Every transition is moved up by 0.97 eV, which makes the least direct gap 2.20 eV, as in HSE06. The band gap in HSE06 is 2.16 eV, and without phonons nothing is absorbed between the two.", "The transition across r²SCAN+rVV10's least direct gap is forbidden or nearly so: its Kane energy 2|p|²/m is under 0.01 eV. The first transition at that point whose mean Kane energy is 1 eV or more lies 1.10 eV higher.", "Direct absorption that is under 1 per μm, but can still matter in a thick piece, begins at the least direct gap of 2.20 eV.", "Some polarisation reaches 1 per μm at 2.53 eV, and at 2.72 eV all of them do, a spread of 0.19 eV. The first polarisation lies along b and the last nearly perpendicular to the bc plane, 90° apart.", "Up to 9 eV, the mean ε₂, smoothed by 0.1 eV, has a peak of 9.2 at 5.0 eV.", "The mean index rises by 0.4421 from 656 to 486 nm, for an Abbe number of 4.4, which doesn't count, since the crystal absorbs at or near those wavelengths.", "Sunlight (AM1.5G) offers 11.3 mA/cm² above the band gap of 2.16 eV, of which a film 500 nm thick on a mirror, with no reflection at its front, absorbs 5.8. With only the radiative loss of a perfect absorber with that gap, a film's efficiency would be 9.8%."]}, "run_times": {"this_property": ["HSE06 single point with band energies, 2 runs (20 atoms, 15 k-points, bands at 6 k-points, spin-polarised): 10 to 12 min each on 16 vCPUs (AMD EPYC).", "PBEsol+U single point, 3 runs (20 atoms, 4 k-points, spin-polarised): 9 to 48 s each on 4 vCPUs (AMD EPYC), summing to 73 s.", "PBEsol+U search for the lowest filling of the orbitals (20 atoms, 4 k-points, spin-polarised, light settings): 58 s on 4 vCPUs (AMD EPYC).", "r²SCAN+rVV10 single point with independent-particle optics, 2 runs (20 atoms, 72 k-points, spin-polarised): 53 s (1 k-point for the optics, 75 empty bands) and 37 min (143 empty bands, k·p interpolation between the k-points) on 16 vCPUs (AMD EPYC).", "Together these used 16 vCPU-hours."]}}